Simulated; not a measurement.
{"material": "amorphous Si₆₂Mg₁₇Y₁₁Al₁₀ oxynitride with 56% N", "nominal_atomic_percent": {"Al": 4.26, "Mg": 7.24, "N": 32.15, "O": 25.26, "Si": 26.41, "Y": 4.69}, "how_its_cells_were_made": "The learned potential PET-MAD-S 1.6 cooled 6 melts of about 100 atoms (starting temperature 3700 to 3900 K) at 82 to 86 K/ps, with its pressure corrected to DFT's, to 45% of their starting temperature, and then to 300 K in a few ps. VASP, in r²SCAN+rVV10 without spin, then relaxed each glass's atoms and volume at 0 K. Springs kept the hot anions from pairing. So fast a quench leaves more disorder than a real glass has, and the composition may really crystallise or unmix.", "cell": "Number 1 of 6. One cell's values scatter about the glass's.", "atoms_in_the_cell": {"Al": 4, "Mg": 8, "N": 33, "O": 26, "Si": 27, "Y": 5}, "structure": {"method": "A learned potential's quench, last relaxed in r²SCAN+rVV10 by our DFT code.", "cubic_cell_side_angstrom": 10.689, "positions_angstrom": {"Al": [[5.69, 10.68, 6.85], [5.01, 5.86, 1.41], [8.22, 5.21, 2.55], [1.38, 1.47, 3.28]], "Mg": [[0.85, 0.97, 9.81], [2.87, 10.54, 0.76], [7.52, 2.88, 7.39], [1.01, 6.02, 5.1], [2.88, 1.19, 6.86], [3.55, 7.42, 3.79], [6.52, 8.17, 9.94], [4.21, 2.86, 2.4]], "N": [[8.65, 6.47, 8.46], [4.39, 0.68, 5.35], [4.07, 7.31, 5.69], [8.75, 10.16, 5.25], [8.48, 3.62, 9.04], [0.61, 10.42, 3.39], [6.32, 9.07, 6.23], [0.75, 5.1, 1.46], [2.69, 9.36, 9.77], [9.3, 2.13, 5.89], [0.83, 8.19, 2.12], [3.63, 4.62, 1.41], [1.28, 8.1, 5.06], [2.68, 6.14, 9.45], [5.19, 2.74, 9.61], [2.72, 9.16, 7.23], [5.47, 2.97, 6.77], [4.92, 7.89, 8.39], [0.06, 2.76, 10.48], [0.37, 5.02, 8.64], [8.13, 4.02, 3.96], [6.88, 1.63, 4.71], [9.22, 6.74, 2.41], [0.53, 7.92, 8.49], [7.31, 8.24, 3.7], [6.42, 6.29, 6.49], [7.37, 0.72, 7.31], [5.37, 10.07, 2.88], [1.55, 1.75, 5.17], [6.93, 8.43, 1.22], [4.5, 0.22, 8.28], [5.17, 3.41, 4.12], [8.85, 4.78, 6.6]], "O": [[9.38, 0.9, 9.06], [8.1, 1.85, 0.27], [3.03, 9.32, 3.63], [2.75, 1.56, 10.21], [4.69, 5.04, 8.16], [8.88, 9.1, 8.66], [8.96, 4.16, 1.31], [5.34, 6.31, 10.4], [6.38, 2.45, 2.08], [3.16, 1.03, 2.76], [3.03, 2.92, 7.99], [2.59, 4.4, 5.67], [2.18, 3.46, 3.28], [6.6, 5.21, 1.82], [0.76, 10.59, 0.71], [9.13, 9.57, 1.86], [6.99, 10.2, 9.73], [0.14, 4.22, 4.86], [4.79, 0.42, 0.37], [4.87, 7.28, 2.48], [0.92, 0.07, 8.03], [2.28, 6.04, 3.48], [0.11, 2.41, 2.43], [9.99, 7.32, 10.69], [8.71, 7.57, 5.91], [1.87, 6.49, 6.87]], "Si": [[10.47, 3.54, 1.32], [1.53, 9.29, 8.51], [5.48, 7.67, 6.64], [7.76, 8.79, 5.27], [5.32, 2.14, 5.28], [10.64, 6.78, 1.45], [9.22, 2.33, 9.88], [2.26, 4.89, 2.35], [4.35, 1.25, 9.74], [4.3, 6.36, 9.12], [1.39, 8.92, 3.62], [0.06, 9.77, 1.87], [8.12, 10.57, 8.65], [9.25, 3.71, 5.27], [3.86, 9.32, 8.55], [2.53, 7.86, 6.21], [5.97, 8.53, 2.64], [8.1, 0.95, 5.68], [1.36, 6.37, 8.44], [8.06, 6.34, 6.77], [9.42, 4.87, 8.31], [9.65, 7.71, 9.1], [1.64, 3.39, 4.92], [8.28, 8.16, 2.27], [4.08, 10.65, 3.73], [6.8, 2.96, 3.6], [4.59, 3.37, 8.16]], "Y": [[6.9, 3.7, 0.18], [4.71, 5.0, 5.7], [0.1, 0.11, 5.8], [6.83, 0.24, 1.16], [2.05, 3.93, 9.89]]}}, "density": {"method": "The volume that VASP's r²SCAN+rVV10 gave after the learned potential's quench.", "known_error": "It was 4% from the measured density (root mean square) in 45 oxide glasses and dense films.", "g_per_cm3": 3.24}, "thermal_conductivity": {"method": "Calculated by the harmonic theory of Allen and Feldman, in r²SCAN+rVV10 without spin, by our plane-wave PAW DFT code. That relaxed the cell's atoms again at its volume, to 0.003 eV/Å, and found its force constants by perturbation theory, at 500 eV and Γ. They were interpolated to 4×4×4 wavevectors, with the long-ranged forces of the Born charges. A mode's diffusivity sums its couplings to the others by the heat flux, and we gave that sum's delta function a Gaussian's standard deviation of 1.5 meV, which is four spacings of the lower half of the modes. The modes have Bose–Einstein statistics, and the structure is frozen at every temperature. Anharmonicity, the long free paths of sound waves, any electrons' heat and a film's interfaces are left out.", "known_error": "It usually reads low, and it failed its check on films. For about 55 bulk oxide glasses at room temperature, it gave a median 0.8 of the measured value, and 0.65 to 1.1 for eight in ten. About a quarter of those were measured as diffusivities, which we multiplied by our own heat capacities. For 19 oxide and nitride films the median was 0.8 too, but that range was 0.5 to 1.6, and it predicted the changes between one laboratory's films no better than assuming none. In–Zn and In–Ga–Zn oxides read 0.45 to 0.75, and no oxide of Hf or Zr could be checked. Other temperatures are nearly unchecked, and the cold values can be much lower still, as Si₃N₄'s was at 100 K.", "at_300_k_w_per_m_k": 1.1, "along_x_y_and_z_at_300_k_w_per_m_k": [1.1, 1.27, 0.93], "by_temperature_w_per_m_k": {"100 K": 0.456, "150 K": 0.697, "200 K": 0.875, "250 K": 1.0, "300 K": 1.1, "400 K": 1.23, "500 K": 1.31, "600 K": 1.36}}, "dielectric_response": {"method": "Perturbation theory in r²SCAN+rVV10 by our DFT code, on a shifted 2×2×2 mesh, with the ions' part from the harmonic modes at Γ. One soft mode can dominate that part in a cell.", "known_error": "These weren't themselves checked against measurements. In 356 oxide cells both constants were a median 2% above those of a method in VASP, whose static constant erred by about 25% against measured oxides. That one was 1.6 to 1.8 times too high for five of nine films with much La or Zr, and only 0.4 to 0.6 of the four highest measured constants, those of Nb₂O₅, SrTa₂O₆, LaLuO₃ and a bismuth borate.", "electronic_dielectric_constant": 3.54, "static_dielectric_constant": 9.62, "mean_born_charges_e": {"Al": 2.79, "Mg": 2.13, "N": -2.35, "O": -2.03, "Si": 3.1, "Y": 3.66}}, "run_times": ["r²SCAN+rVV10 relaxation, perturbation theory with a field and Allen–Feldman sums in our DFT code (103 atoms): 537 s on 16 vCPUs (AMD EPYC)."]}